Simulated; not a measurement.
{"series": "Selective deposition: a molecule's loss from a layer of Hacac [acetylacetone (enol)] on each surface, by H₂O [water]", "what_changes": "the surface", "about": "These values are gathered from the members' own records, and the series may have further members that aren't given here. A pair of members is compared in the methods that have both. The methods disagree on it if two put it in opposite orders, each by more than any stated margin, and it's otherwise too close to tell if one is within that margin. Signs are counted likewise. A percentage is null where the mean size is within the margin. Agreement between methods doesn't show that they're right.", "quantities": [{"quantity": "the energy of the fastest reaction's top, from the reactants, in eV", "methods_and_checks": ["Each member is the first loss from one small, full layer, of a molecule from its better-held half (or of the nearest pairs, for a disulfide). A molecule's going back as it came is left out of the losses by heat. Which sorts were searched depends on what lies near those molecules, such as a proton of the face's, so a difference between members may be their packings' doing. A lower path, or another reaction altogether, may exist. Plane-wave PAW DFT on slabs in the DFT code. Learned potentials proposed the structures, r²SCAN+rVV10 converged them, and any other method is a single point on those. Energies have no zero-point terms. The fastest of the searched reactions is taken for each member, by transition-state theory at 250 °C and 10 Pa, so its sort can change along the series. No rate can exceed the gas's collisions with a site. A star marks what is bound to the surface, and an amorphous face is one small patch, whose sites may not be typical. A product can fall back until its by-product leaves, or until a further step uses it up, which is assumed to take a second. An H atom that splits off an arriving molecule on a metal is assumed not to return. This method's transition states missed our check against measurements: r²SCAN+rVV10 put 18 of 19, mostly of small molecules on silicon and metals, lower against the gas than experiments do, and was off by 0.38 eV on average (76% of their mean size, or 3.7 decades in a rate at 250 °C), and rev-vdW-DF2 by 0.30 eV (59%). A second check judged r²SCAN+rVV10's mean errors by pass marks that we fixed beforehand. Its measurements are mostly of small molecules, and its desorptions mostly of weakly bound ones, near 200 K. The 55 free-energy barriers to desorption from metals were 22% off, mostly too high, which passes, but is no better than guessing one value for all (rev-vdW-DF2 was 30% off, mostly too low, and misses). Without Au and Ag r²SCAN+rVV10's error is 32%, which would miss. The 31 on bare oxides and graphite were 18% off, which passes (rev-vdW-DF2 was 29% off, and misses). The 20 prefactors of desorption were 1.5 decades off, mostly too high, which only just passes, but is no better than guessing one value for all. The 16 free-energy barriers to a first reaction on metals were 26% off, mostly too low, which misses (rev-vdW-DF2 was 26% off, mostly too low, and misses). The 14 free-energy barriers to a layer's decomposition on metals were 51% off, mostly too high, which misses, and is no better than guessing one value for all (rev-vdW-DF2 was 50% off, and misses). The worst was four times too high, in a perfect layer that left its fragments no free site, and 3 more layers gave no value. The 10 chances that a precursor reacts at a collision were 4.2 decades off, too high in 8, which misses, and is no better than guessing one value for all (rev-vdW-DF2 was 4.0 decades off, too high in 8, and misses). About half of those references are our estimates from the dose that saturates a face, whereas the calculation is for its best site. The 12 chances that H₂ or CH₄ reacts at a collision with a metal were 1.6 decades off, too high in 12, which passes (rev-vdW-DF2 was 1.0 decades off, too high in 10, and passes). The 43 full layers' densities were 27% off, which misses. On metals the outcome was right for 42 of 43 molecules that react on heating, and 18 of 27 that leave whole, which misses. Another 5 of its slowest cases hadn't ended. No rate was checked for a precursor of Mo, Ru or Hf, on a native oxide, or for any precursor on a layer. These are calculated steps on ideal slabs, and no forecast of whether or where a film grows, even where the methods agree. A rule that we built on such steps called 22 of 50 published cases of selective deposition rightly (44%), where always saying “no selectivity” gets 25."], "members": [{"member": "Cu₂O(100) with 5.6 bridging OH per nm² (a model of copper's native oxide)", "note": "C₅H₇O₂* + H₂O → Hacac + OH*. A stretch of its way has no located saddle, and a higher one may lie there. One of its bonds parts where no saddle was located, so its saddle is that of another stage. ", "r²SCAN+rVV10": 0.3, "rev-vdW-DF2": 0.48, "optB88-vdW": 0.46}, {"member": "amorphous Al₂O₃ with 7.2 OH per nm²", "note": "C₅H₇O₂* + H₂O → Hacac + OH*. The layer is crowded, in that its weakest molecule gains 0.7 eV less than a lone one in r²SCAN+rVV10. Any one molecule's loss can relieve that, so a fast loss may only thin the layer. ", "r²SCAN+rVV10": 0.47, "rev-vdW-DF2": 0.53, "optB88-vdW": 0.45, "HSE06-D3(BJ)": 0.56, "ωB97M-V": 0.46}, {"member": "amorphous HfO₂ with 6.7 OH per nm²", "note": "C₅H₇O₂* + H₂O → Hacac + OH*. Its top is the highest structure on the lowest way through all that DFT's search calculated, and may be no true saddle. Its top has no imaginary vibration among the atoms that were moved, so it's very flat, or needs more of the face to move. Where a top has no imaginary vibration, its softest one is taken as the reaction's. In r²SCAN+rVV10 its products lie 0.27 eV above that top, which can matter more to its rate. The layer is crowded, in that its weakest molecule gains 0.4 eV less than a lone one in r²SCAN+rVV10. Any one molecule's loss can relieve that, so a fast loss may only thin the layer. Some states of C₅H₇O₂* + H₂O → Hacac + OH* were found at another of the layer's molecules than its first path, so the atoms that are listed for those may be a bystander's.", "r²SCAN+rVV10": 0.44, "rev-vdW-DF2": 0.48, "optB88-vdW": 0.42, "HSE06-D3(BJ)": 0.53, "ωB97M-V": 0.47}, {"member": "amorphous Si₃N₄ with 4.3 NH₂ and 4.3 NH per nm²", "note": "C₅H₇O₂* + H₂O → Hacac + OH*. A stretch of its way has no located saddle, and a higher one may lie there. The layer is crowded, in that its weakest molecule gains 0.3 eV less than a lone one in r²SCAN+rVV10. Any one molecule's loss can relieve that, so a fast loss may only thin the layer.", "r²SCAN+rVV10": 0.5, "rev-vdW-DF2": 0.55, "optB88-vdW": 0.58, "HSE06-D3(BJ)": 0.65, "ωB97M-V": 0.76}, {"member": "amorphous TiO₂ with 4.1 OH per nm²", "note": "C₅H₇O₂* + H₂O → Hacac + OH*. In r²SCAN+rVV10 its products lie 0.81 eV above that top, which can matter more to its rate. The layer is crowded, in that its weakest molecule gains 1.0 eV less than a lone one in r²SCAN+rVV10. Any one molecule's loss can relieve that, so a fast loss may only thin the layer. ", "r²SCAN+rVV10": 0.01, "rev-vdW-DF2": 0.06, "optB88-vdW": -0.02, "HSE06-D3(BJ)": 0.05, "ωB97M-V": 0.06}, {"member": "bare C54-TiSi₂(001)", "note": "C₅H₇O₂* + H₂O → Hacac + OH*. In r²SCAN+rVV10 its products lie 1.29 eV above that top, which can matter more to its rate. The face has rearranged under the bound molecule, in that 1 of its Ti–O bonds parted. The binding includes that, and no barrier to it was searched for. ", "r²SCAN+rVV10": 0.04, "rev-vdW-DF2": 0.1, "optB88-vdW": 0.09}, {"member": "bare Co(0001)", "note": "C₅H₇O₂* + H₂O → Hacac + OH*. A stretch of its way has no located saddle, and a higher one may lie there. In r²SCAN+rVV10 its products lie 0.32 eV above that top, which can matter more to its rate. Its cell is the wider one. The layer is crowded, in that its weakest molecule gains 0.7 eV less than a lone one in r²SCAN+rVV10. Any one molecule's loss can relieve that, so a fast loss may only thin the layer.", "r²SCAN+rVV10": 0.45, "rev-vdW-DF2": 0.46, "optB88-vdW": 0.45}, {"member": "bare Cu(111)", "note": "C₅H₇O₂* + H₂O → Hacac + OH*. Its top is no saddle, but a structure on the way that stands in for one, so it's rough. An estimate of a top's vibrations is raised by 0.13 eV at 500 K, which is the median excess of the calculated ones in like losses. In r²SCAN+rVV10 its products lie 0.71 eV above that top, which can matter more to its rate. Its cell is the wider one. The face has rearranged under the bound molecule, in that 2 of its Cu–O bonds parted. The binding includes that, and no barrier to it was searched for.", "r²SCAN+rVV10": -0.08, "rev-vdW-DF2": -0.04, "optB88-vdW": -0.05}, {"member": "bare Pt(111)", "note": "C₅H₇O₂* + H₂O → Hacac + OH*. A stretch of its way has no located saddle, and a higher one may lie there. Bonds other than its own changed too, and the energies include that. In r²SCAN+rVV10 its products lie 0.21 eV above that top, which can matter more to its rate. Its cell is the wider one. The layer is crowded, in that its weakest molecule gains 0.4 eV less than a lone one in r²SCAN+rVV10. Any one molecule's loss can relieve that, so a fast loss may only thin the layer. ", "r²SCAN+rVV10": 1.07, "rev-vdW-DF2": 1.1, "optB88-vdW": 1.03}, {"member": "bare Ru(0001)", "note": "C₅H₇O₂* + H₂O → Hacac + OH*. A stretch of its way has no located saddle, and a higher one may lie there. In r²SCAN+rVV10 its products lie 1.00 eV above that top, which can matter more to its rate. Its cell is the wider one. The layer is crowded, in that its weakest molecule gains 1.2 eV less than a lone one in r²SCAN+rVV10. Any one molecule's loss can relieve that, so a fast loss may only thin the layer. ", "r²SCAN+rVV10": 0.2, "rev-vdW-DF2": 0.28}, {"member": "bare TiN(100)", "note": "C₅H₇O₂* + H₂O → Hacac + OH*. The path rises to its products with no saddle. Its cell is the wider one."}, {"member": "hydroxylated monoclinic ZrO₂(-111), with 4.5 bridging OH per nm²", "note": "C₅H₇O₂* + H₂O → Hacac + OH*. In r²SCAN+rVV10 its products lie 0.30 eV above that top, which can matter more to its rate. The layer is crowded, in that its weakest molecule gains 0.6 eV less than a lone one in r²SCAN+rVV10. Any one molecule's loss can relieve that, so a fast loss may only thin the layer.", "r²SCAN+rVV10": 0.65, "rev-vdW-DF2": 0.7, "optB88-vdW": 0.66, "HSE06-D3(BJ)": 0.82, "ωB97M-V": 0.74}, {"member": "wurtzite CoO(0001) with 5.7 bridging OH per nm² (a model of cobalt's native oxide)", "note": "C₅H₇O₂* + H₂O → Hacac + OH*. A stretch of its way has no located saddle, and a higher one may lie there. Its saddle is very loose, or another motion's. In r²SCAN+rVV10 its products lie 0.65 eV above that top, which can matter more to its rate. The face has rearranged under the bound molecule, in that 1 of its Co–O bonds parted. The binding includes that, and no barrier to it was searched for. On the cobalt oxide, rev-vdW-DF2 and optB88-vdW nearly close the slab's gap (to 0.1 and 0.2 eV, against 0.9 in r²SCAN+rVV10 and 2.6 in HSE06-D3(BJ)), so their values there deserve less trust. For two layers' loss by heat they put the products 0.4 to 1.1 eV (18 to 36%) below r²SCAN+rVV10's, where HSE06-D3(BJ) put them 0.3 eV above.", "r²SCAN+rVV10": 0.54, "rev-vdW-DF2": 0.51, "optB88-vdW": 0.5}]}, {"quantity": "the fastest reaction's barrier from the bound molecule, in eV", "methods_and_checks": ["Each member is the first loss from one small, full layer, of a molecule from its better-held half (or of the nearest pairs, for a disulfide). A molecule's going back as it came is left out of the losses by heat. Which sorts were searched depends on what lies near those molecules, such as a proton of the face's, so a difference between members may be their packings' doing. A lower path, or another reaction altogether, may exist. Plane-wave PAW DFT on slabs in the DFT code. Learned potentials proposed the structures, r²SCAN+rVV10 converged them, and any other method is a single point on those. Energies have no zero-point terms. The fastest of the searched reactions is taken for each member, by transition-state theory at 250 °C and 10 Pa, so its sort can change along the series. No rate can exceed the gas's collisions with a site. A star marks what is bound to the surface, and an amorphous face is one small patch, whose sites may not be typical. A product can fall back until its by-product leaves, or until a further step uses it up, which is assumed to take a second. An H atom that splits off an arriving molecule on a metal is assumed not to return. This method's transition states missed our check against measurements: r²SCAN+rVV10 put 18 of 19, mostly of small molecules on silicon and metals, lower against the gas than experiments do, and was off by 0.38 eV on average (76% of their mean size, or 3.7 decades in a rate at 250 °C), and rev-vdW-DF2 by 0.30 eV (59%). A second check judged r²SCAN+rVV10's mean errors by pass marks that we fixed beforehand. Its measurements are mostly of small molecules, and its desorptions mostly of weakly bound ones, near 200 K. The 55 free-energy barriers to desorption from metals were 22% off, mostly too high, which passes, but is no better than guessing one value for all (rev-vdW-DF2 was 30% off, mostly too low, and misses). Without Au and Ag r²SCAN+rVV10's error is 32%, which would miss. The 31 on bare oxides and graphite were 18% off, which passes (rev-vdW-DF2 was 29% off, and misses). The 20 prefactors of desorption were 1.5 decades off, mostly too high, which only just passes, but is no better than guessing one value for all. The 16 free-energy barriers to a first reaction on metals were 26% off, mostly too low, which misses (rev-vdW-DF2 was 26% off, mostly too low, and misses). The 14 free-energy barriers to a layer's decomposition on metals were 51% off, mostly too high, which misses, and is no better than guessing one value for all (rev-vdW-DF2 was 50% off, and misses). The worst was four times too high, in a perfect layer that left its fragments no free site, and 3 more layers gave no value. The 10 chances that a precursor reacts at a collision were 4.2 decades off, too high in 8, which misses, and is no better than guessing one value for all (rev-vdW-DF2 was 4.0 decades off, too high in 8, and misses). About half of those references are our estimates from the dose that saturates a face, whereas the calculation is for its best site. The 12 chances that H₂ or CH₄ reacts at a collision with a metal were 1.6 decades off, too high in 12, which passes (rev-vdW-DF2 was 1.0 decades off, too high in 10, and passes). The 43 full layers' densities were 27% off, which misses. On metals the outcome was right for 42 of 43 molecules that react on heating, and 18 of 27 that leave whole, which misses. Another 5 of its slowest cases hadn't ended. No rate was checked for a precursor of Mo, Ru or Hf, on a native oxide, or for any precursor on a layer. These are calculated steps on ideal slabs, and no forecast of whether or where a film grows, even where the methods agree. A rule that we built on such steps called 22 of 50 published cases of selective deposition rightly (44%), where always saying “no selectivity” gets 25."], "members": [{"member": "Cu₂O(100) with 5.6 bridging OH per nm² (a model of copper's native oxide)", "note": "C₅H₇O₂* + H₂O → Hacac + OH*. A stretch of its way has no located saddle, and a higher one may lie there. One of its bonds parts where no saddle was located, so its saddle is that of another stage. ", "r²SCAN+rVV10": 0.84, "rev-vdW-DF2": 0.91, "optB88-vdW": 0.96, "HSE06-D3(BJ)": 1.16}, {"member": "amorphous Al₂O₃ with 7.2 OH per nm²", "note": "C₅H₇O₂* + H₂O → Hacac + OH*. The layer is crowded, in that its weakest molecule gains 0.7 eV less than a lone one in r²SCAN+rVV10. Any one molecule's loss can relieve that, so a fast loss may only thin the layer. ", "r²SCAN+rVV10": 1.35, "rev-vdW-DF2": 1.33, "optB88-vdW": 1.33, "HSE06-D3(BJ)": 1.35, "ωB97M-V": 1.28}, {"member": "amorphous HfO₂ with 6.7 OH per nm²", "note": "C₅H₇O₂* + H₂O → Hacac + OH*. Its top is the highest structure on the lowest way through all that DFT's search calculated, and may be no true saddle. Its top has no imaginary vibration among the atoms that were moved, so it's very flat, or needs more of the face to move. Where a top has no imaginary vibration, its softest one is taken as the reaction's. In r²SCAN+rVV10 its products lie 0.27 eV above that top, which can matter more to its rate. The layer is crowded, in that its weakest molecule gains 0.4 eV less than a lone one in r²SCAN+rVV10. Any one molecule's loss can relieve that, so a fast loss may only thin the layer. Some states of C₅H₇O₂* + H₂O → Hacac + OH* were found at another of the layer's molecules than its first path, so the atoms that are listed for those may be a bystander's.", "r²SCAN+rVV10": 1.36, "rev-vdW-DF2": 1.28, "optB88-vdW": 1.31, "HSE06-D3(BJ)": 1.32, "ωB97M-V": 1.38}, {"member": "amorphous Si₃N₄ with 4.3 NH₂ and 4.3 NH per nm²", "note": "C₅H₇O₂* + H₂O → Hacac + OH*. A stretch of its way has no located saddle, and a higher one may lie there. The layer is crowded, in that its weakest molecule gains 0.3 eV less than a lone one in r²SCAN+rVV10. Any one molecule's loss can relieve that, so a fast loss may only thin the layer.", "r²SCAN+rVV10": 0.9, "rev-vdW-DF2": 0.9, "optB88-vdW": 0.95, "HSE06-D3(BJ)": 1.01, "ωB97M-V": 1.09}, {"member": "amorphous TiO₂ with 4.1 OH per nm²", "note": "C₅H₇O₂* + H₂O → Hacac + OH*. In r²SCAN+rVV10 its products lie 0.81 eV above that top, which can matter more to its rate. The layer is crowded, in that its weakest molecule gains 1.0 eV less than a lone one in r²SCAN+rVV10. Any one molecule's loss can relieve that, so a fast loss may only thin the layer. ", "rev-vdW-DF2": 0.7, "HSE06-D3(BJ)": 0.7, "ωB97M-V": 0.67}, {"member": "bare C54-TiSi₂(001)", "note": "C₅H₇O₂* + H₂O → Hacac + OH*. In r²SCAN+rVV10 its products lie 1.29 eV above that top, which can matter more to its rate. The face has rearranged under the bound molecule, in that 1 of its Ti–O bonds parted. The binding includes that, and no barrier to it was searched for. ", "r²SCAN+rVV10": 0.6, "rev-vdW-DF2": 0.55, "optB88-vdW": 0.54}, {"member": "bare Co(0001)", "note": "C₅H₇O₂* + H₂O → Hacac + OH*. A stretch of its way has no located saddle, and a higher one may lie there. In r²SCAN+rVV10 its products lie 0.32 eV above that top, which can matter more to its rate. Its cell is the wider one. The layer is crowded, in that its weakest molecule gains 0.7 eV less than a lone one in r²SCAN+rVV10. Any one molecule's loss can relieve that, so a fast loss may only thin the layer.", "r²SCAN+rVV10": 0.85, "rev-vdW-DF2": 0.76, "optB88-vdW": 0.8}, {"member": "bare Cu(111)", "note": "C₅H₇O₂* + H₂O → Hacac + OH*. Its top is no saddle, but a structure on the way that stands in for one, so it's rough. An estimate of a top's vibrations is raised by 0.13 eV at 500 K, which is the median excess of the calculated ones in like losses. In r²SCAN+rVV10 its products lie 0.71 eV above that top, which can matter more to its rate. Its cell is the wider one. The face has rearranged under the bound molecule, in that 2 of its Cu–O bonds parted. The binding includes that, and no barrier to it was searched for.", "r²SCAN+rVV10": 0.68, "rev-vdW-DF2": 0.63, "optB88-vdW": 0.67}, {"member": "bare Pt(111)", "note": "C₅H₇O₂* + H₂O → Hacac + OH*. A stretch of its way has no located saddle, and a higher one may lie there. Bonds other than its own changed too, and the energies include that. In r²SCAN+rVV10 its products lie 0.21 eV above that top, which can matter more to its rate. Its cell is the wider one. The layer is crowded, in that its weakest molecule gains 0.4 eV less than a lone one in r²SCAN+rVV10. Any one molecule's loss can relieve that, so a fast loss may only thin the layer. ", "r²SCAN+rVV10": 1.53, "rev-vdW-DF2": 1.44, "optB88-vdW": 1.42}, {"member": "bare Ru(0001)", "note": "C₅H₇O₂* + H₂O → Hacac + OH*. A stretch of its way has no located saddle, and a higher one may lie there. In r²SCAN+rVV10 its products lie 1.00 eV above that top, which can matter more to its rate. Its cell is the wider one. The layer is crowded, in that its weakest molecule gains 1.2 eV less than a lone one in r²SCAN+rVV10. Any one molecule's loss can relieve that, so a fast loss may only thin the layer. ", "r²SCAN+rVV10": 0.85, "rev-vdW-DF2": 0.73, "optB88-vdW": 0.68}, {"member": "hydroxylated monoclinic ZrO₂(-111), with 4.5 bridging OH per nm²", "note": "C₅H₇O₂* + H₂O → Hacac + OH*. In r²SCAN+rVV10 its products lie 0.30 eV above that top, which can matter more to its rate. The layer is crowded, in that its weakest molecule gains 0.6 eV less than a lone one in r²SCAN+rVV10. Any one molecule's loss can relieve that, so a fast loss may only thin the layer.", "r²SCAN+rVV10": 1.53, "rev-vdW-DF2": 1.43, "optB88-vdW": 1.44, "HSE06-D3(BJ)": 1.57, "ωB97M-V": 1.58}, {"member": "wurtzite CoO(0001) with 5.7 bridging OH per nm² (a model of cobalt's native oxide)", "note": "C₅H₇O₂* + H₂O → Hacac + OH*. A stretch of its way has no located saddle, and a higher one may lie there. Its saddle is very loose, or another motion's. In r²SCAN+rVV10 its products lie 0.65 eV above that top, which can matter more to its rate. The face has rearranged under the bound molecule, in that 1 of its Co–O bonds parted. The binding includes that, and no barrier to it was searched for. On the cobalt oxide, rev-vdW-DF2 and optB88-vdW nearly close the slab's gap (to 0.1 and 0.2 eV, against 0.9 in r²SCAN+rVV10 and 2.6 in HSE06-D3(BJ)), so their values there deserve less trust. For two layers' loss by heat they put the products 0.4 to 1.1 eV (18 to 36%) below r²SCAN+rVV10's, where HSE06-D3(BJ) put them 0.3 eV above.", "r²SCAN+rVV10": 1.6, "rev-vdW-DF2": 1.58, "optB88-vdW": 1.6, "HSE06-D3(BJ)": 1.61}]}, {"quantity": "the fastest reaction's effective free-energy barrier G at 250 °C and 10 Pa, in eV, such that its rate for a site is (kT/h) exp(−G/kT)", "methods_and_checks": ["Each member is the first loss from one small, full layer, of a molecule from its better-held half (or of the nearest pairs, for a disulfide). A molecule's going back as it came is left out of the losses by heat. Which sorts were searched depends on what lies near those molecules, such as a proton of the face's, so a difference between members may be their packings' doing. A lower path, or another reaction altogether, may exist. Plane-wave PAW DFT on slabs in the DFT code. Learned potentials proposed the structures, r²SCAN+rVV10 converged them, and any other method is a single point on those. Energies have no zero-point terms. The fastest of the searched reactions is taken for each member, by transition-state theory at 250 °C and 10 Pa, so its sort can change along the series. No rate can exceed the gas's collisions with a site. A star marks what is bound to the surface, and an amorphous face is one small patch, whose sites may not be typical. A product can fall back until its by-product leaves, or until a further step uses it up, which is assumed to take a second. An H atom that splits off an arriving molecule on a metal is assumed not to return. This method's transition states missed our check against measurements: r²SCAN+rVV10 put 18 of 19, mostly of small molecules on silicon and metals, lower against the gas than experiments do, and was off by 0.38 eV on average (76% of their mean size, or 3.7 decades in a rate at 250 °C), and rev-vdW-DF2 by 0.30 eV (59%). A second check judged r²SCAN+rVV10's mean errors by pass marks that we fixed beforehand. Its measurements are mostly of small molecules, and its desorptions mostly of weakly bound ones, near 200 K. The 55 free-energy barriers to desorption from metals were 22% off, mostly too high, which passes, but is no better than guessing one value for all (rev-vdW-DF2 was 30% off, mostly too low, and misses). Without Au and Ag r²SCAN+rVV10's error is 32%, which would miss. The 31 on bare oxides and graphite were 18% off, which passes (rev-vdW-DF2 was 29% off, and misses). The 20 prefactors of desorption were 1.5 decades off, mostly too high, which only just passes, but is no better than guessing one value for all. The 16 free-energy barriers to a first reaction on metals were 26% off, mostly too low, which misses (rev-vdW-DF2 was 26% off, mostly too low, and misses). The 14 free-energy barriers to a layer's decomposition on metals were 51% off, mostly too high, which misses, and is no better than guessing one value for all (rev-vdW-DF2 was 50% off, and misses). The worst was four times too high, in a perfect layer that left its fragments no free site, and 3 more layers gave no value. The 10 chances that a precursor reacts at a collision were 4.2 decades off, too high in 8, which misses, and is no better than guessing one value for all (rev-vdW-DF2 was 4.0 decades off, too high in 8, and misses). About half of those references are our estimates from the dose that saturates a face, whereas the calculation is for its best site. The 12 chances that H₂ or CH₄ reacts at a collision with a metal were 1.6 decades off, too high in 12, which passes (rev-vdW-DF2 was 1.0 decades off, too high in 10, and passes). The 43 full layers' densities were 27% off, which misses. On metals the outcome was right for 42 of 43 molecules that react on heating, and 18 of 27 that leave whole, which misses. Another 5 of its slowest cases hadn't ended. No rate was checked for a precursor of Mo, Ru or Hf, on a native oxide, or for any precursor on a layer. These are calculated steps on ideal slabs, and no forecast of whether or where a film grows, even where the methods agree. A rule that we built on such steps called 22 of 50 published cases of selective deposition rightly (44%), where always saying “no selectivity” gets 25."], "members": [{"member": "Cu₂O(100) with 5.6 bridging OH per nm² (a model of copper's native oxide)", "note": "C₅H₇O₂* + H₂O → Hacac + OH*. A stretch of its way has no located saddle, and a higher one may lie there. One of its bonds parts where no saddle was located, so its saddle is that of another stage. In r²SCAN+rVV10 that rate is 10^-2.5 s⁻¹. ", "r²SCAN+rVV10": 1.61, "rev-vdW-DF2": 1.8, "optB88-vdW": 1.78, "HSE06-D3(BJ)": 2.01}, {"member": "amorphous Al₂O₃ with 7.2 OH per nm²", "note": "C₅H₇O₂* + H₂O → Hacac + OH*. In r²SCAN+rVV10 that rate is 10^-3.5 s⁻¹. The layer is crowded, in that its weakest molecule gains 0.7 eV less than a lone one in r²SCAN+rVV10. Any one molecule's loss can relieve that, so a fast loss may only thin the layer. ", "r²SCAN+rVV10": 1.71, "rev-vdW-DF2": 1.78, "optB88-vdW": 1.69, "HSE06-D3(BJ)": 1.81, "ωB97M-V": 1.71}, {"member": "amorphous HfO₂ with 6.7 OH per nm²", "note": "C₅H₇O₂* + H₂O → Hacac + OH*. Its top is the highest structure on the lowest way through all that DFT's search calculated, and may be no true saddle. Its top has no imaginary vibration among the atoms that were moved, so it's very flat, or needs more of the face to move. Where a top has no imaginary vibration, its softest one is taken as the reaction's. In r²SCAN+rVV10 its products lie 0.27 eV above that top, which can matter more to its rate. In r²SCAN+rVV10 that rate is 10^-3.8 s⁻¹. The layer is crowded, in that its weakest molecule gains 0.4 eV less than a lone one in r²SCAN+rVV10. Any one molecule's loss can relieve that, so a fast loss may only thin the layer. Some states of C₅H₇O₂* + H₂O → Hacac + OH* were found at another of the layer's molecules than its first path, so the atoms that are listed for those may be a bystander's.", "r²SCAN+rVV10": 1.75, "rev-vdW-DF2": 1.8, "optB88-vdW": 1.73, "HSE06-D3(BJ)": 1.84, "ωB97M-V": 1.78}, {"member": "amorphous Si₃N₄ with 4.3 NH₂ and 4.3 NH per nm²", "note": "C₅H₇O₂* + H₂O → Hacac + OH*. A stretch of its way has no located saddle, and a higher one may lie there. In r²SCAN+rVV10 that rate is 10^-4.7 s⁻¹. The layer is crowded, in that its weakest molecule gains 0.3 eV less than a lone one in r²SCAN+rVV10. Any one molecule's loss can relieve that, so a fast loss may only thin the layer.", "r²SCAN+rVV10": 1.84, "rev-vdW-DF2": 1.89, "optB88-vdW": 1.92, "HSE06-D3(BJ)": 1.99, "ωB97M-V": 2.1}, {"member": "amorphous TiO₂ with 4.1 OH per nm²", "note": "C₅H₇O₂* + H₂O → Hacac + OH*. In r²SCAN+rVV10 its products lie 0.81 eV above that top, which can matter more to its rate. In r²SCAN+rVV10 that rate is 10^-0.6 s⁻¹. The layer is crowded, in that its weakest molecule gains 1.0 eV less than a lone one in r²SCAN+rVV10. Any one molecule's loss can relieve that, so a fast loss may only thin the layer. ", "r²SCAN+rVV10": 1.41, "rev-vdW-DF2": 1.4, "optB88-vdW": 1.47, "HSE06-D3(BJ)": 1.45, "ωB97M-V": 1.48}, {"member": "bare C54-TiSi₂(001)", "note": "C₅H₇O₂* + H₂O → Hacac + OH*. In r²SCAN+rVV10 its products lie 1.29 eV above that top, which can matter more to its rate. In r²SCAN+rVV10 that rate is 10^-5.6 s⁻¹. The face has rearranged under the bound molecule, in that 1 of its Ti–O bonds parted. The binding includes that, and no barrier to it was searched for. ", "r²SCAN+rVV10": 1.94, "rev-vdW-DF2": 1.94, "optB88-vdW": 2.17}, {"member": "bare Co(0001)", "note": "C₅H₇O₂* + H₂O → Hacac + OH*. A stretch of its way has no located saddle, and a higher one may lie there. In r²SCAN+rVV10 its products lie 0.32 eV above that top, which can matter more to its rate. In r²SCAN+rVV10 that rate is 10^-3.0 s⁻¹. Its cell is the wider one. The layer is crowded, in that its weakest molecule gains 0.7 eV less than a lone one in r²SCAN+rVV10. Any one molecule's loss can relieve that, so a fast loss may only thin the layer.", "r²SCAN+rVV10": 1.66, "rev-vdW-DF2": 1.68, "optB88-vdW": 1.67}, {"member": "bare Cu(111)", "note": "C₅H₇O₂* + H₂O → Hacac + OH*. Its top is no saddle, but a structure on the way that stands in for one, so it's rough. An estimate of a top's vibrations is raised by 0.13 eV at 500 K, which is the median excess of the calculated ones in like losses. In r²SCAN+rVV10 its products lie 0.71 eV above that top, which can matter more to its rate. In r²SCAN+rVV10 that rate is 10^0.2 s⁻¹. Its cell is the wider one. The face has rearranged under the bound molecule, in that 2 of its Cu–O bonds parted. The binding includes that, and no barrier to it was searched for.", "r²SCAN+rVV10": 1.33, "rev-vdW-DF2": 1.21, "optB88-vdW": 1.38}, {"member": "bare Pt(111)", "note": "C₅H₇O₂* + H₂O → Hacac + OH*. A stretch of its way has no located saddle, and a higher one may lie there. Bonds other than its own changed too, and the energies include that. In r²SCAN+rVV10 its products lie 0.21 eV above that top, which can matter more to its rate. In r²SCAN+rVV10 that rate is 10^-8.7 s⁻¹. Its cell is the wider one. The layer is crowded, in that its weakest molecule gains 0.4 eV less than a lone one in r²SCAN+rVV10. Any one molecule's loss can relieve that, so a fast loss may only thin the layer. ", "r²SCAN+rVV10": 2.25, "rev-vdW-DF2": 2.29, "optB88-vdW": 2.21}, {"member": "bare Ru(0001)", "note": "C₅H₇O₂* + H₂O → Hacac + OH*. A stretch of its way has no located saddle, and a higher one may lie there. In r²SCAN+rVV10 its products lie 1.00 eV above that top, which can matter more to its rate. In r²SCAN+rVV10 that rate is 10^-3.4 s⁻¹. Its cell is the wider one. The layer is crowded, in that its weakest molecule gains 1.2 eV less than a lone one in r²SCAN+rVV10. Any one molecule's loss can relieve that, so a fast loss may only thin the layer. ", "r²SCAN+rVV10": 1.7, "rev-vdW-DF2": 1.52, "optB88-vdW": 1.45}, {"member": "bare TiN(100)", "note": "C₅H₇O₂* + H₂O → Hacac + OH*. The path rises to its products with no saddle. In r²SCAN+rVV10 that rate is 10^-1.4 s⁻¹. Its cell is the wider one.", "r²SCAN+rVV10": 1.49, "rev-vdW-DF2": 1.25, "optB88-vdW": 1.5}, {"member": "hydroxylated monoclinic ZrO₂(-111), with 4.5 bridging OH per nm²", "note": "C₅H₇O₂* + H₂O → Hacac + OH*. In r²SCAN+rVV10 its products lie 0.30 eV above that top, which can matter more to its rate. In r²SCAN+rVV10 that rate is 10^-6.8 s⁻¹. The layer is crowded, in that its weakest molecule gains 0.6 eV less than a lone one in r²SCAN+rVV10. Any one molecule's loss can relieve that, so a fast loss may only thin the layer.", "r²SCAN+rVV10": 2.06, "rev-vdW-DF2": 2.11, "optB88-vdW": 2.07, "ωB97M-V": 2.15}, {"member": "wurtzite CoO(0001) with 5.7 bridging OH per nm² (a model of cobalt's native oxide)", "note": "C₅H₇O₂* + H₂O → Hacac + OH*. A stretch of its way has no located saddle, and a higher one may lie there. Its saddle is very loose, or another motion's. In r²SCAN+rVV10 its products lie 0.65 eV above that top, which can matter more to its rate. In r²SCAN+rVV10 that rate is 10^-5.0 s⁻¹. The face has rearranged under the bound molecule, in that 1 of its Co–O bonds parted. The binding includes that, and no barrier to it was searched for. On the cobalt oxide, rev-vdW-DF2 and optB88-vdW nearly close the slab's gap (to 0.1 and 0.2 eV, against 0.9 in r²SCAN+rVV10 and 2.6 in HSE06-D3(BJ)), so their values there deserve less trust. For two layers' loss by heat they put the products 0.4 to 1.1 eV (18 to 36%) below r²SCAN+rVV10's, where HSE06-D3(BJ) put them 0.3 eV above.", "r²SCAN+rVV10": 1.88, "rev-vdW-DF2": 1.82, "optB88-vdW": 1.82, "HSE06-D3(BJ)": 2.0}]}]}